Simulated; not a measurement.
{"series": "Core levels of the products of the adsorption of the compounds M(NMe2)4 on TiN(111), with a full layer of O in the places of the next N, and H on one O in three", "what_changes": "the central atom M", "about": "These values are gathered from the members' own records, and the series may have further members that aren't given here. A pair of members is compared in the methods that have both. The methods disagree on it if two put it in opposite orders, each by more than any stated margin, and it's otherwise too close to tell if one is within that margin. Signs are counted likewise. A percentage is null where the mean size is within the margin. Agreement between methods doesn't show that they're right.", "quantities": [{"quantity": "shift of the named atom's line from the free molecule's, in eV", "methods_and_checks": ["Plane-wave PAW DFT in VASP 6.6.1, as the difference of total energies with and without a core hole, corrected on a surface for the hole's periodic images. Each functional takes the same structure, which r²SCAN+rVV10 in our DFT code relaxed, mostly from a learned potential's proposal. Each element's binding energies are tied to one measured line, so the functionals' agreement on their size shows little, and it's their changes between members that test them. The runs have a frozen core, and on our test molecules r²SCAN's 2p shifts of Al, Si, P and S were on average 6 to 7% larger than all-electron PySCF's, by up to 0.6 eV, and some metals' were off by as large a share or more. A small shift whose initial- and final-state parts nearly cancel can be off by a larger one. A member with unlike atoms of an element gives the sort that its note names. Unless the quantity names an element, that atom can be of another element from one member to the next, as the one that binds comes first. Outside metals each face has its own zero, its vacuum level, so a change of binding energy between faces includes that of their potentials, and spectra wouldn't show it as it stands. Members can differ in their site and coverage, and their own records have the known errors."], "members": [{"member": "Mo(NMe2)4", "note": "3d5/2 of Mo in C8H27MoN4, bonded to 4 N, and to O of the surface; counted from free Mo(NMe2)4's Mo bonded to 4 N; its sort is unchecked against measurements", "r²SCAN": -2.31, "RPBE": -2.27, "PBEsol": -1.96}, {"member": "Sn(NMe2)4", "note": "3d5/2 of Sn in C6H20N3Sn (which has no bond to the surface), bonded to 3 N; counted from free Sn(NMe2)4's Sn bonded to 4 N; its own record has a doubt; its sort is unchecked against measurements. With a hole in every cell the work function is under 2 eV, so the species probably draws too many electrons.", "r²SCAN": -1.4, "RPBE": -1.46, "PBEsol": -1.42}, {"member": "Hf(NMe2)4", "note": "4f7/2 of Hf in C8H27HfN4, bonded to 4 N, and to O of the surface; counted from free Hf(NMe2)4's Hf bonded to 4 N; its sort is unchecked against measurements", "r²SCAN": 0.35, "RPBE": 0.2, "PBEsol": 0.34}], "agreement": {"margin": 0.1, "all methods": {"on_each_member's_sign": {"agree": 3, "disagree": 0}, "on_each_pair's_order": {"agree": 3, "disagree": 0}}, "RPBE against r²SCAN": {"on_each_member's_sign": {"agree": 3, "disagree": 0}, "on_each_pair's_order": {"agree": 3, "disagree": 0}, "mean_difference": -0.0567, "mean_absolute_difference_as_percent_of_the_mean_size": 6.2, "mean_absolute_difference_in_changes_between_members_as_percent_of_their_mean_size": 7.1}, "PBEsol against r²SCAN": {"on_each_member's_sign": {"agree": 3, "disagree": 0}, "on_each_pair's_order": {"agree": 3, "disagree": 0}, "mean_difference": 0.107, "mean_absolute_difference_as_percent_of_the_mean_size": 9.4, "mean_absolute_difference_in_changes_between_members_as_percent_of_their_mean_size": 13.9}}}, {"quantity": "N 1s binding energy from the Fermi level, in eV", "methods_and_checks": ["Plane-wave PAW DFT in VASP 6.6.1, as the difference of total energies with and without a core hole, corrected on a surface for the hole's periodic images. Each functional takes the same structure, which r²SCAN+rVV10 in our DFT code relaxed, mostly from a learned potential's proposal. Each element's binding energies are tied to one measured line, so the functionals' agreement on their size shows little, and it's their changes between members that test them. The runs have a frozen core, and on our test molecules r²SCAN's 2p shifts of Al, Si, P and S were on average 6 to 7% larger than all-electron PySCF's, by up to 0.6 eV, and some metals' were off by as large a share or more. A small shift whose initial- and final-state parts nearly cancel can be off by a larger one. A member with unlike atoms of an element gives the sort that its note names. Unless the quantity names an element, that atom can be of another element from one member to the next, as the one that binds comes first. Outside metals each face has its own zero, its vacuum level, so a change of binding energy between faces includes that of their potentials, and spectra wouldn't show it as it stands. Members can differ in their site and coverage, and their own records have the known errors."], "members": [{"member": "Mo(NMe2)4", "note": "1s of N in C8H27MoN4, bonded to H, 2 C and Mo; its own record has a doubt; its sort is unchecked against measurements. With a hole in every cell the work function is under 2 eV, so the species probably draws too many electrons.", "r²SCAN": 400.35, "RPBE": 400.39, "PBEsol": 400.43}, {"member": "Sn(NMe2)4", "note": "1s of N in C6H20N3Sn (which has no bond to the surface), bonded to H, 2 C and Sn; its own record has a doubt; its sort is unchecked against measurements. With a hole in every cell the work function is under 2 eV, so the species probably draws too many electrons.", "r²SCAN": 400.39, "RPBE": 400.44, "PBEsol": 400.35}, {"member": "Hf(NMe2)4", "note": "1s of N in C8H27HfN4, bonded to H, 2 C and Hf; its own record has a doubt; its sort is unchecked against measurements. With a hole in every cell the work function is under 2 eV, so the species probably draws too many electrons.", "r²SCAN": 400.98, "RPBE": 400.96, "PBEsol": 400.95}], "agreement": {"margin": 0.1, "all methods": {"on_each_member's_sign": {"agree": 3, "disagree": 0}, "on_each_pair's_order": {"agree": 2, "disagree": 0, "too_close_to_tell": 1}}, "RPBE against r²SCAN": {"on_each_member's_sign": {"agree": 3, "disagree": 0}, "on_each_pair's_order": {"agree": 2, "disagree": 0, "too_close_to_tell": 1}, "mean_difference": 0.0233, "mean_absolute_difference_as_percent_of_the_mean_size": 0.0, "mean_absolute_difference_in_changes_between_members_as_percent_of_their_mean_size": 11.1}, "PBEsol against r²SCAN": {"on_each_member's_sign": {"agree": 3, "disagree": 0}, "on_each_pair's_order": {"agree": 2, "disagree": 0, "too_close_to_tell": 1}, "mean_difference": 0.00333, "mean_absolute_difference_as_percent_of_the_mean_size": 0.0, "mean_absolute_difference_in_changes_between_members_as_percent_of_their_mean_size": 19.0}}}, {"quantity": "C 1s binding energy from the Fermi level, in eV", "methods_and_checks": ["Plane-wave PAW DFT in VASP 6.6.1, as the difference of total energies with and without a core hole, corrected on a surface for the hole's periodic images. Each functional takes the same structure, which r²SCAN+rVV10 in our DFT code relaxed, mostly from a learned potential's proposal. Each element's binding energies are tied to one measured line, so the functionals' agreement on their size shows little, and it's their changes between members that test them. The runs have a frozen core, and on our test molecules r²SCAN's 2p shifts of Al, Si, P and S were on average 6 to 7% larger than all-electron PySCF's, by up to 0.6 eV, and some metals' were off by as large a share or more. A small shift whose initial- and final-state parts nearly cancel can be off by a larger one. A member with unlike atoms of an element gives the sort that its note names. Unless the quantity names an element, that atom can be of another element from one member to the next, as the one that binds comes first. Outside metals each face has its own zero, its vacuum level, so a change of binding energy between faces includes that of their potentials, and spectra wouldn't show it as it stands. Members can differ in their site and coverage, and their own records have the known errors."], "members": [{"member": "Mo(NMe2)4", "note": "1s of C in C8H27MoN4, bonded to 3 H and N; its own record has a doubt; its sort is unchecked against measurements. With a hole in every cell the work function is under 2 eV, so the species probably draws too many electrons.", "r²SCAN": 286.34, "RPBE": 286.33, "PBEsol": 286.3}, {"member": "Sn(NMe2)4", "note": "1s of C in C6H20N3Sn (which has no bond to the surface), bonded to 3 H and N; its own record has a doubt; its sort is unchecked against measurements. With a hole in every cell the work function is under 2 eV, so the species probably draws too many electrons.", "r²SCAN": 286.56, "RPBE": 286.55, "PBEsol": 286.4}, {"member": "Hf(NMe2)4", "note": "1s of C in C8H27HfN4, bonded to 3 H and N; its own record has a doubt; its sort is unchecked against measurements. With a hole in every cell the work function is under 2 eV, so the species probably draws too many electrons.", "r²SCAN": 287.33, "RPBE": 287.2, "PBEsol": 287.14}], "agreement": {"margin": 0.1, "all methods": {"on_each_member's_sign": {"agree": 3, "disagree": 0}, "on_each_pair's_order": {"agree": 2, "disagree": 0, "too_close_to_tell": 1}}, "RPBE against r²SCAN": {"on_each_member's_sign": {"agree": 3, "disagree": 0}, "on_each_pair's_order": {"agree": 3, "disagree": 0}, "mean_difference": -0.05, "mean_absolute_difference_as_percent_of_the_mean_size": 0.0, "mean_absolute_difference_in_changes_between_members_as_percent_of_their_mean_size": 12.1}, "PBEsol against r²SCAN": {"on_each_member's_sign": {"agree": 3, "disagree": 0}, "on_each_pair's_order": {"agree": 2, "disagree": 0, "too_close_to_tell": 1}, "mean_difference": -0.13, "mean_absolute_difference_as_percent_of_the_mean_size": 0.0, "mean_absolute_difference_in_changes_between_members_as_percent_of_their_mean_size": 15.2}}}]}